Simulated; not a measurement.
{"material": "amorphous SiO₂/largely crystalline HfO₂ with an oxide layer of 50% B and 50% Sc, at 10.9×10¹⁴ cations/cm²", "family": "thinner and thicker dipole layers between amorphous silica and largely crystalline hafnia", "design": {"dopant": "Sc", "codopant": "B", "share": 50, "cations": 12}, "added_cations_1e14_per_cm2": {"B": 5.44, "Sc": 5.44}, "method": "Learned potentials made this structure. NEP89 quenched the two films, and PET-MAD relaxed them, and then, with every mass set to 25 u, melted the middle of the stack at 5000 K, held it at 3200 K for 4.5 ps, cooled it to 1400 K in 9 ps and then to 100 K, and relaxed it. r²SCAN at 500 eV (PAW, Γ point, dipole correction) then relaxed it for up to 12 steps, towards 0.12 eV/Å. Atoms tagged 0 stayed where the potentials put them, and those tagged 2 moved as one body. The undoped stacks' and crystalline oxides' values were calculated beforehand in the DFT code, with the same PAW files. A threshold shift is the vacuum step of a blank, which is the same stack with a layer of HfO₂, less this stack's. The blank's layer has as many cations as this one. What HSE06 adds to the blank is taken from a blank with eight. No cell was tested for whether bonds still join the silica to the hafnia.", "check_against_measurements": "At this dose the method failed its check. With La, Al and Y, mean shifts from the blank were 0.37 V off, where predicting no shift gives 0.29, though the three came out in the measured order. From the stack with no layer, which wasn't the check's zero, they were 0.20 V off. The measured values were interpolated or scaled from other doses, and the other elements and quantities are unchecked at this one. No measured shift was compared for B. Measured with Sc alone, in other stacks: −0.05 V for a whole film of its oxide, with fixed charge taken out (Adachi et al., ECS Transactions 11(4), 157, 2007).", "limits": "There is no silicon channel, gate metal or fixed charge, and the layer was put at the interface by hand. The potentials have no explicit long-range electrostatics. PET-MAD's energies favour large dipoles more than r²SCAN's do, so it probably exaggerates differences between layers. The slab's free faces can set its gap. The melt's height is fixed by an assumed volume for each oxide, which the added thickness mostly repeats.", "note": "This is one small glass. Its step scatters from glass to glass by 0.6 to 1.2 V, depending on the layer, so only the mean of many is a prediction. A state's shares are as the DFT code divides it among the atoms, and another division would give other shares.", "zero_of_the_shifts": "The blank only adds HfO₂ to HfO₂, which should shift nothing, yet its vacuum step lies 0.41 ± 0.05 V from that of the stack with no layer, for an unknown cause. So the zero of these shifts is unsure by about that much, and those from the blank were mostly more negative than the measured ones. This layer's mean shift is negative from the blank and positive from the stack with no layer, so the calculation doesn't show which way it moves a threshold.", "threshold_shift_of_all_cells_V": {"mean": -0.246, "standard_error": 0.081, "cells": 127, "mean_from_the_stack_with_no_layer": 0.161}, "r2SCAN": {"vacuum_step_hafnia_less_silica_eV": -1.813, "slab_gap_eV": 4.04, "highest_filled_state_shares": {"O": 0.95, "Si": 0.02, "Hf": 0.01, "Sc": 0.01, "B": 0.01}, "lowest_empty_state_shares": {"O": 0.39, "Si": 0.0, "Hf": 0.57, "Sc": 0.04, "B": 0.0}, "threshold_shift_V": 0.577, "largest_force_left_eV_per_angstrom": 0.039, "dopants": {"B": {"effective_coordination_number": 3.04, "oxygen_bond_angstrom": 1.383, "share_of_its_oxygens_on_Si": 0.33, "share_of_its_oxygens_on_Hf": 0.39}, "Sc": {"effective_coordination_number": 4.34, "oxygen_bond_angstrom": 2.048, "share_of_its_oxygens_on_Si": 0.09, "share_of_its_oxygens_on_Hf": 0.68}}, "Si_O_Si_bridges": 44, "oxygens_on_one_Si": 8, "O_O_bonds": 0}, "structure_from_the_learned_potentials": {"cell_angstrom": [10.5, 10.5, 30.0], "elements": "O Si O O Si Si O O O O O Si O Si O Si O O Si O O O O Si Si O Si O Si O Si O O O Si Si O O Si O O O Si O Si O Si Si Si O O O Si Si O O O Si O O O O O O O Si O O O O O O O O O Hf Hf O O O O O O O O Hf O O O O O O O Hf O O O O O O Hf Hf O O O O Hf O Hf Hf O O O Hf Hf O O O O Hf O O O Hf O Hf O O O Hf Hf Hf O Hf O Hf O Hf Hf Hf Hf O O Hf Sc O Sc O B O Sc O O O O O B O O O O O B Sc Sc O O O Sc B O B B O", "tags": "100000110010011000101101101111001010101110010001001100001110001000001010212211122222122112221212211112211111122111121221112122222222221111221111111111111111111111111111111111", "positions_angstrom": [[8.321, 9.5, 9.795], [5.124, 1.172, 6.384], [5.323, 3.706, 8.722], [8.865, 1.651, 6.087], [7.66, 2.62, 6.606], [10.136, 1.412, 7.057], [7.592, 1.316, 12.429], [3.536, 2.54, 11.484], [8.237, 4.099, 6.354], [4.528, 6.225, 8.728], [1.36, 6.776, 11.628], [8.641, 9.618, 8.214], [7.549, 8.554, 5.363], [3.652, 1.244, 13.889], [5.067, 4.473, 12.413], [0.167, 6.698, 8.748], [8.772, 8.165, 7.512], [3.753, 8.69, 9.189], [2.66, 9.795, 9.521], [9.89, 0.076, 7.936], [0.486, 4.307, 10.475], [5.065, 1.057, 13.042], [0.75, 8.021, 7.952], [0.491, 8.076, 11.157], [2.454, 1.369, 11.389], [2.434, 0.303, 8.248], [7.168, 8.819, 10.743], [7.902, 8.209, 12.049], [3.672, 4.107, 11.692], [3.385, 4.624, 10.181], [5.025, 7.752, 8.773], [9.002, 6.321, 5.544], [6.02, 1.848, 10.474], [10.246, 2.674, 8.086], [8.407, 2.675, 12.08], [6.013, 2.256, 8.919], [1.137, 1.802, 10.489], [3.163, 4.462, 7.325], [0.025, 2.839, 9.835], [1.387, 9.14, 10.326], [6.12, 9.907, 11.304], [3.552, 1.296, 6.004], [1.809, 5.321, 7.023], [3.709, 0.424, 15.3], [9.44, 5.14, 6.572], [1.423, 5.681, 8.576], [2.34, 0.419, 6.638], [1.017, 5.196, 11.774], [8.935, 7.883, 5.904], [7.305, 10.165, 7.49], [3.311, 0.26, 10.611], [9.466, 2.869, 13.343], [4.047, 4.688, 8.717], [1.264, 8.144, 6.403], [5.156, 1.198, 8.022], [0.493, 4.634, 6.302], [6.25, 7.824, 9.853], [6.116, 0.918, 11.819], [9.13, 2.542, 10.629], [9.471, 5.82, 8.05], [0.996, 1.225, 6.233], [10.416, 8.448, 5.499], [10.364, 5.023, 12.919], [2.024, 6.709, 6.156], [6.22, 2.295, 5.894], [6.49, 9.203, 6.441], [7.465, 2.416, 8.21], [5.609, 8.139, 7.297], [10.032, 7.278, 10.096], [2.268, 9.375, 6.116], [2.356, 4.625, 12.477], [5.518, 10.246, 5.707], [4.39, 4.997, 24.587], [0.276, 5.015, 20.9], [6.874, 10.245, 22.82], [8.349, 3.246, 24.207], [9.298, 6.775, 20.482], [5.416, 8.466, 21.019], [5.461, 10.188, 18.934], [1.624, 3.242, 22.821], [4.392, 8.494, 24.584], [6.871, 3.247, 22.824], [9.596, 3.254, 22.619], [4.392, 1.496, 24.584], [7.776, 6.569, 18.683], [5.759, 4.997, 23.114], [4.349, 10.248, 22.627], [8.008, 10.476, 18.75], [6.018, 2.026, 17.267], [1.624, 6.742, 22.823], [1.95, 1.49, 24.634], [9.644, 1.498, 24.573], [8.232, 5.028, 20.712], [0.51, 4.993, 23.106], [0.051, 6.678, 18.804], [7.204, 8.497, 24.635], [1.949, 4.99, 24.636], [0.234, 1.534, 20.874], [2.794, 6.75, 18.666], [2.948, 1.36, 20.736], [1.515, 1.321, 19.158], [0.514, 8.492, 23.104], [4.345, 6.748, 22.629], [5.515, 5.169, 20.885], [1.177, 1.708, 17.123], [0.235, 10.167, 19.023], [6.696, 1.446, 19.316], [3.359, 2.767, 14.306], [7.046, 8.658, 18.462], [0.514, 1.492, 23.103], [7.204, 1.495, 24.634], [2.833, 10.269, 18.734], [8.609, 8.426, 17.07], [9.327, 10.23, 20.451], [3.849, 3.188, 20.613], [1.95, 8.494, 24.635], [0.188, 8.407, 20.936], [6.873, 6.745, 22.825], [1.626, 10.243, 22.818], [1.451, 4.97, 19.207], [8.53, 1.705, 16.147], [5.127, 7.113, 18.674], [9.642, 4.998, 24.58], [9.28, 3.21, 20.536], [9.644, 8.494, 24.575], [8.35, 6.744, 24.208], [4.344, 3.251, 22.629], [9.597, 6.747, 22.619], [7.202, 4.995, 24.637], [3.095, 3.242, 24.213], [8.35, 10.244, 24.205], [5.761, 1.495, 23.113], [9.6, 10.246, 22.619], [3.096, 10.242, 24.21], [8.193, 8.493, 20.3], [6.722, 4.92, 19.271], [5.215, 3.218, 19.146], [4.132, 6.847, 20.573], [3.096, 6.742, 24.213], [5.762, 8.496, 23.112], [4.137, 10.152, 20.5], [8.703, 4.484, 16.606], [2.89, 8.483, 20.651], [7.199, 3.29, 16.034], [1.444, 8.54, 19.274], [2.342, 0.823, 12.925], [10.043, 2.857, 16.948], [0.142, 6.272, 15.71], [0.625, 5.058, 15.841], [2.397, 3.203, 19.188], [4.422, 10.094, 16.943], [8.592, 9.258, 14.108], [3.756, 8.213, 17.012], [7.333, 3.898, 12.067], [6.037, 4.43, 17.315], [3.948, 3.239, 17.092], [3.903, 7.334, 17.986], [0.351, 3.904, 14.976], [5.472, 1.439, 20.967], [2.951, 5.102, 20.654], [1.298, 4.548, 16.936], [8.192, 1.447, 20.784], [5.187, 3.227, 17.639], [8.14, 10.021, 15.85], [2.486, 2.879, 16.029], [10.183, 8.758, 12.372], [6.473, 3.792, 14.271], [6.36, 9.519, 16.624], [9.263, 6.543, 17.118], [10.213, 3.941, 13.714], [7.781, 3.199, 19.05], [8.88, 8.758, 12.883], [6.272, 4.058, 12.945], [10.418, 3.368, 18.886]]}, "structure_after_r2SCAN": {"cell_angstrom": [10.5, 10.5, 30.0], "elements": "O Si O O Si Si O O O O O Si O Si O Si O O Si O O O O Si Si O Si O Si O Si O O O Si Si O O Si O O O Si O Si O Si Si Si O O O Si Si O O O Si O O O O O O O Si O O O O O O O O O Hf Hf O O O O O O O O Hf O O O O O O O Hf O O O O O O Hf Hf O O O O Hf O Hf Hf O O O Hf Hf O O O O Hf O O O Hf O Hf O O O Hf Hf Hf O Hf O Hf O Hf Hf Hf Hf O O Hf Sc O Sc O B O Sc O O O O O B O O O O O B Sc Sc O O O Sc B O B B O", "tags": "100000110010011000101101101111001010101110010001001100001110001000001010212211122222122112221212211112211111122111121221112122222222221111221111111111111111111111111111111111", "positions_angstrom": [[8.336, 9.499, 9.794], [5.124, 1.172, 6.384], [5.323, 3.706, 8.722], [8.865, 1.651, 6.087], [7.66, 2.62, 6.606], [10.136, 1.412, 7.057], [7.54, 1.376, 12.417], [3.571, 2.552, 11.388], [8.237, 4.099, 6.354], [4.528, 6.225, 8.728], [1.426, 6.778, 11.535], [8.641, 9.618, 8.214], [7.549, 8.554, 5.363], [3.603, 1.284, 13.744], [5.021, 4.605, 12.22], [0.167, 6.698, 8.748], [8.772, 8.165, 7.512], [3.753, 8.69, 9.189], [2.665, 9.796, 9.51], [9.89, 0.076, 7.936], [0.422, 4.319, 10.409], [5.021, 0.973, 12.98], [0.75, 8.021, 7.952], [0.521, 8.076, 11.131], [2.452, 1.411, 11.289], [2.434, 0.303, 8.248], [7.197, 8.777, 10.726], [7.957, 8.122, 11.988], [3.607, 4.123, 11.627], [3.285, 4.626, 10.123], [5.025, 7.752, 8.773], [9.002, 6.321, 5.544], [6.007, 1.798, 10.45], [10.246, 2.674, 8.086], [8.332, 2.712, 11.951], [6.013, 2.256, 8.919], [1.148, 1.837, 10.4], [3.163, 4.462, 7.325], [0.003, 2.845, 9.785], [1.38, 9.168, 10.306], [6.174, 9.86, 11.33], [3.552, 1.296, 6.004], [1.809, 5.321, 7.023], [3.483, 0.539, 15.181], [9.44, 5.14, 6.572], [1.423, 5.681, 8.576], [2.34, 0.419, 6.638], [0.983, 5.222, 11.675], [8.935, 7.883, 5.904], [7.305, 10.165, 7.49], [3.324, 0.264, 10.589], [9.376, 2.974, 13.202], [4.047, 4.688, 8.717], [1.264, 8.144, 6.403], [5.156, 1.198, 8.022], [0.493, 4.634, 6.302], [6.256, 7.813, 9.837], [6.11, 0.879, 11.791], [9.114, 2.491, 10.555], [9.471, 5.82, 8.05], [0.996, 1.225, 6.233], [10.416, 8.448, 5.499], [10.274, 5.137, 12.771], [2.024, 6.709, 6.156], [6.22, 2.295, 5.894], [6.49, 9.203, 6.441], [7.465, 2.416, 8.21], [5.609, 8.139, 7.297], [10.035, 7.278, 10.094], [2.268, 9.375, 6.116], [2.264, 4.571, 12.414], [5.518, 10.246, 5.707], [4.162, 4.913, 24.216], [0.06, 4.944, 20.553], [6.646, 10.162, 22.448], [8.121, 3.163, 23.835], [9.095, 6.694, 20.121], [5.21, 8.374, 20.646], [5.275, 10.102, 18.595], [1.397, 3.159, 22.449], [4.164, 8.411, 24.212], [6.644, 3.164, 22.452], [9.369, 3.171, 22.248], [4.165, 1.412, 24.213], [7.616, 6.487, 18.363], [5.532, 4.913, 22.743], [4.122, 10.164, 22.256], [7.82, 10.407, 18.354], [5.811, 1.993, 16.928], [1.397, 6.659, 22.452], [1.722, 1.407, 24.263], [9.416, 1.414, 24.201], [8.026, 4.944, 20.377], [0.283, 4.91, 22.734], [-0.123, 6.614, 18.47], [6.976, 8.414, 24.264], [1.721, 4.907, 24.264], [0.02, 1.449, 20.486], [2.631, 6.656, 18.325], [2.736, 1.244, 20.38], [1.332, 1.215, 18.792], [0.286, 8.408, 22.732], [4.118, 6.665, 22.257], [5.315, 5.109, 20.546], [1.017, 1.68, 16.789], [0.045, 10.073, 18.643], [6.5, 1.375, 18.951], [3.433, 2.838, 14.096], [6.846, 8.548, 18.14], [0.287, 1.409, 22.731], [6.977, 1.412, 24.262], [2.655, 10.173, 18.356], [8.425, 8.349, 16.801], [9.128, 10.162, 20.07], [3.642, 3.083, 20.253], [1.722, 8.41, 24.263], [-0.023, 8.334, 20.57], [6.646, 6.662, 22.453], [1.399, 10.16, 22.446], [1.274, 4.893, 18.874], [8.379, 1.688, 15.905], [4.96, 7.01, 18.314], [9.415, 4.915, 24.208], [9.081, 3.137, 20.16], [9.417, 8.411, 24.204], [8.123, 6.661, 23.836], [4.117, 3.168, 22.258], [9.369, 6.663, 22.247], [6.975, 4.912, 24.266], [2.867, 3.158, 23.842], [8.123, 10.161, 23.833], [5.534, 1.412, 22.741], [9.372, 10.163, 22.247], [2.869, 10.158, 23.839], [7.988, 8.433, 19.952], [6.534, 4.855, 18.949], [5.056, 3.158, 18.835], [3.931, 6.752, 20.206], [2.869, 6.658, 23.842], [5.535, 8.413, 22.741], [3.93, 10.055, 20.14], [8.57, 4.466, 16.259], [2.679, 8.393, 20.287], [7.055, 3.263, 15.756], [1.239, 8.436, 18.902], [2.266, 0.903, 12.822], [9.908, 2.84, 16.59], [0.082, 6.283, 15.474], [0.6, 5.086, 15.621], [2.176, 3.101, 18.884], [4.234, 9.977, 16.67], [8.568, 9.292, 13.995], [3.584, 8.092, 16.645], [7.27, 3.94, 11.816], [5.884, 4.392, 17.0], [3.758, 3.301, 16.858], [3.733, 7.222, 17.623], [0.351, 3.934, 14.747], [5.258, 1.351, 20.598], [2.757, 5.013, 20.314], [1.248, 4.561, 16.707], [7.98, 1.365, 20.412], [5.016, 3.201, 17.328], [7.997, 10.027, 15.706], [2.386, 2.832, 15.734], [10.223, 8.722, 12.365], [6.415, 3.822, 14.005], [6.177, 9.445, 16.321], [9.097, 6.49, 16.776], [10.14, 4.035, 13.535], [7.598, 3.129, 18.681], [8.903, 8.726, 12.821], [6.221, 4.133, 12.697], [10.216, 3.347, 18.521]]}, "run_times": ["melt and quench of 2 cells with the learned potential PET-MAD, 64 runs (174 atoms): 3,039 to 5,379 s each on 4 vCPUs (AMD EPYC).", "r²SCAN relaxation, 127 runs (174 atoms): 98 to 826 s each on 16 vCPUs (AMD EPYC, Intel Xeon).", "HSE06 single point, 4 runs (174 atoms): 584 to 919 s each on 16 vCPUs (AMD EPYC, Intel Xeon)."]}